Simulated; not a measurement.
{"formula": "SrGa2O4", "space_group": "P2_1", "property": "point defect", "of": {"defect": "interstitial O"}, "method": {"name": "HSE06 supercell at one k-point, with the atoms held where r²SCAN left them after a search in PBEsol, and corrected for its size", "program": "VASP 6.6.1, with our DFT code for the band gap and the permittivities, and pydefect 0.10.1 for the correction"}, "notes": ["Charges from +2 to −2 were calculated, in a supercell of 56 atoms whose images lie 9.7 Å apart. There, at one mean-value k-point, away from Γ, VASP relaxed 18 defect structures with PBEsol, and then, with r²SCAN, the best at each charge that the defect held. A relaxation stops, often at its first step in the second functional, once it is predicted to gain under 4 meV more in the first or 8 meV in the second, and that gain is counted. One that runs out of steps may have up to 50 meV left. The size correction (after Kumagai and Oba) uses a static permittivity of 7.8 to 11.1 by axis.", "Each charge's spin was chosen at a k-point that splits degenerate levels, and in PBEsol unless another came close there, so a higher one may be the true one. Only its likeliest places were calculated, so a lower one may have been missed. Only the nearest neighbours are listed, so longer bonds may be left out.", "The remaining notes are on the crystal's structure and ground state.", "The gap in r²SCAN is typically 20 to 30% too narrow, by our tests."], "caution": "Some of these results are doubtful; see the notes after them.", "values": {"host_band_gap_eV": 4.81, "stable_charges": [2, 1, 0, -2], "further_charges_may_be_stable": true, "transition_levels": [{"charges": "+2/+1", "above_valence_band_eV": 0.77, "below_conduction_band_eV": 4.04}, {"charges": "+1/0", "above_valence_band_eV": 1.48, "below_conduction_band_eV": 3.33}, {"charges": "0/-2", "above_valence_band_eV": 3.0, "below_conduction_band_eV": 1.81}]}, "structure": {"cell": {"a": 5.316, "b": 8.984, "c": 8.496, "beta": 93.77}, "sites": [["Sr", "2a", 0.1964, 0, 0.0361], ["Sr", "2a", 0.2459, 0.008, 0.49], ["Ga", "2a", 0.1927, 0.6756, 0.3242], ["Ga", "2a", 0.2239, 0.6726, 0.7159], ["Ga", "2a", 0.2694, 0.3449, 0.2024], ["Ga", "2a", 0.2942, 0.333, 0.8094], ["O", "2a", 0.0627, 0.7931, 0.852], ["O", "2a", 0.0894, 0.4841, 0.7298], ["O", "2a", 0.0961, 0.7361, 0.5201], ["O", "2a", 0.1165, 0.1568, 0.7898], ["O", "2a", 0.3419, 0.4925, 0.3469], ["O", "2a", 0.3694, 0.4075, 0.0103], ["O", "2a", 0.3944, 0.8293, 0.2699], ["O", "2a", 0.4293, 0.1685, 0.2643]], "relaxed_in": "r²SCAN", "starting_structure": "a guess, made by putting other elements into another crystal's structure, and relaxing or resizing it with learned potentials"}, "ground_state": {"method": "r²SCAN", "program": "our DFT code", "energy_above_hull_meV_per_atom": 7, "magnetic_order": "none"}, "notes_on_the_results": {"notes": ["VASP then ran HSE06 on five of the defect's structures and on the perfect cell, with the atoms held. Those are the states that were stable in r²SCAN or might become so, and the hybrid hasn't tested any other charge. The valence-band top is the perfect cell's highest level, moved by r²SCAN's step from its k-point to the true top, and the gap of 4.8 eV is HSE06's by our DFT code.", "As the Fermi level rises through the gap, the defect's charge goes from +2 to +1, then 0, then −2. (+2/+1) lies 0.77 eV above the valence-band top and 4.04 eV below the conduction-band bottom. (+1/0) lies 1.48 eV above the valence-band top and 3.33 eV below the conduction-band bottom. (0/−2) lies 3.00 eV above the valence-band top and 1.81 eV below the conduction-band bottom. It takes more than one electron at once, but there the charge −1 lies 0.08 eV higher, so near that a negative U isn't shown.", "Counting from the valence-band top, the study from r²SCAN's energies, in the same gap, has (+2/+1) at 0.81 eV; (+1/0) at 1.39 eV; (0/−1) at 2.82 eV; (−1/−2) at 2.86 eV.", "At a charge of −2, it has 2 Ga at 1.96 to 2.03 Å and 1 Sr at 2.54 Å, and one O atom has moved 0.7 Å away from it. At a charge of 0, it has 1 O at 1.55 Å. At a charge of +1, with one unpaired electron and 94% of the atoms' spin on two O, it has 1 O at 1.36 Å, and one Ga atom has moved 1.0 Å away from it. At a charge of +2, with two unpaired electrons and 93% of the atoms' spin on two O, it has 1 O at 1.25 Å, and one Ga atom has moved 1.1 Å away from it.", "At a charge of +2, HSE06 leaves a force of 2.3 eV/Å, net of any in the perfect cell, on an atom, so that state might gain up to some tenths of an eV by relaxing.", "In the study in r²SCAN, the last hole at a charge of +2 is bound hardly more deeply, if at all, than one that traps itself in the perfect crystal, which gains 1.02 eV with its self-interaction avoided. So it may belong or pass to the host, and that charge may not be stable. HSE06 often makes so wide a gap too narrow, by a few tenths of an eV or, in the widest, by over 2 eV, so levels may lie further from one edge or both than is given, and one just inside the true gap may be missed.", "The remaining notes are on the crystal's structure and ground state.", "The crystal lies 7 meV per atom above another structure of this formula, one from the Materials Project in space group P2_1/c."], "on_the_method": {"known_error": "This sort of defect wasn't checked systematically, but donors' levels deeper than 0.1 eV were 0.3 eV from measured ones on average, and anion vacancies' 0.5 eV."}}, "run_times": {"this_property": ["Our DFT code, r²SCAN single point (28 atoms, 24 k-points): 35 s on 4 vCPUs (Intel Xeon).", "Our DFT code, HSE06 single point (28 atoms, 16 k-points): 3.2 min on 16 vCPUs (Intel Xeon).", "Our DFT code, r²SCAN single point with band energies (28 atoms, 54 k-points, bands at 4 k-points): 11 s on 16 vCPUs (AMD EPYC).", "Our DFT code, r²SCAN DFPT Γ-point phonons, permittivity and Born charges with their ground state (28 atoms, 24 k-points, further k-points of its own for the field's response): 6.7 min on 16 vCPUs (Intel Xeon).", "pydefect, finite-size charge corrections, 21 runs: 1 to 3 s each on 4 vCPUs, summing to 41 s.", "Its runs, timed or not, include those on the perfect crystal, and the semilocal search for the defect's structures."]}}